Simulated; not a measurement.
{"material": "amorphous SiO₂/largely crystalline HfO₂ with an oxide layer of Ce, at 3.6×10¹⁴ cations/cm²", "family": "thinner and thicker dipole layers between amorphous silica and largely crystalline hafnia", "design": {"dopant": "Ce", "codopant": null, "share": 50, "cations": 4}, "added_cations_1e14_per_cm2": {"Ce": 3.63}, "method": "Learned potentials made this structure. NEP89 quenched the two films, and PET-MAD relaxed them, and then, with every mass set to 25 u, melted the middle of the stack at 5000 K, held it at 3200 K for 4.5 ps, cooled it to 1400 K in 9 ps and then to 100 K, and relaxed it. r²SCAN at 500 eV (PAW, Γ point, dipole correction) then relaxed it for up to 12 steps, towards 0.12 eV/Å. Atoms tagged 0 stayed where the potentials put them, and those tagged 2 moved as one body. The undoped stacks' and crystalline oxides' values were calculated beforehand in the DFT code, with the same PAW files. A threshold shift is the vacuum step of a blank, which is the same stack with a layer of HfO₂, less this stack's. The blank's layer has as many cations as this one. What HSE06 adds to the blank is taken from a blank with eight. No cell was tested for whether bonds still join the silica to the hafnia.", "check_against_measurements": "At this dose the method failed its check. With La, Al and Y, mean shifts from the blank were 0.165 V off, where predicting no shift gives 0.166, though the three came out in the measured order. From the stack with no layer, which wasn't the check's zero, they were 0.05 V off. The measured values were interpolated or scaled from other doses, and the other elements and quantities are unchecked at this one. No measured shift was compared for Ce.", "limits": "There is no silicon channel, gate metal or fixed charge, and the layer was put at the interface by hand. The potentials have no explicit long-range electrostatics. PET-MAD's energies favour large dipoles more than r²SCAN's do, so it probably exaggerates differences between layers. The slab's free faces can set its gap. The melt's height is fixed by an assumed volume for each oxide, which the added thickness mostly repeats.", "note": "This is one small glass. Its step scatters from glass to glass by 0.6 to 1.2 V, depending on the layer, so only the mean of many is a prediction. A state's shares are as the DFT code divides it among the atoms, and another division would give other shares.", "zero_of_the_shifts": "The blank only adds HfO₂ to HfO₂, which should shift nothing, yet its vacuum step lies 0.21 ± 0.05 V from that of the stack with no layer, for an unknown cause. So the zero of these shifts is unsure by about that much, and those from the blank were mostly more negative than the measured ones.", "threshold_shift_of_all_cells_V": {"mean": -0.343, "standard_error": 0.061, "cells": 125, "mean_from_the_stack_with_no_layer": -0.133}, "r2SCAN": {"vacuum_step_hafnia_less_silica_eV": -0.832, "slab_gap_eV": 1.223, "highest_filled_state_shares": {"O": 0.96, "Si": 0.0, "Hf": 0.04, "Ce": 0.0}, "lowest_empty_state_shares": {"O": 0.04, "Si": 0.0, "Hf": 0.0, "Ce": 0.96}, "threshold_shift_V": -0.836, "largest_force_left_eV_per_angstrom": 0.098, "dopants": {"Ce": {"effective_coordination_number": 4.62, "oxygen_bond_angstrom": 2.204, "share_of_its_oxygens_on_Si": 0.47, "share_of_its_oxygens_on_Hf": 0.6}}, "Si_O_Si_bridges": 43, "oxygens_on_one_Si": 10, "O_O_bonds": 0}, "structure_from_the_learned_potentials": {"cell_angstrom": [10.5, 10.5, 28.0], "elements": "O O O Si O O Si O O Si Si Si O O Si Si O Si O Si O Si Si Si O O Si O Si O O O Si Si O O Si O O Si O O Si O O O O O O O O O O Si O Si Si O O Si O O O O O O O O Si O O O O O O O Hf Hf Hf Hf Hf Hf O Hf O Hf O O O O Hf O Hf O O O Hf O O Hf O O O O O O Hf Hf O O O O Hf Hf O O O O O O O O O O Hf O O O O O Hf Hf Hf Hf O Hf O Hf O O O O O Hf O O O Ce O Ce O O Ce Ce O O", "tags": "100100001000001110111101111100100010100001000010111100110001100001110101211222212111111212221122221122111111212121212111212221212211222212121221111111111111", "positions_angstrom": [[0.983, 1.532, 15.189], [1.394, 6.51, 7.38], [8.62, 4.161, 5.122], [0.811, 5.913, 10.643], [8.257, 10.079, 8.662], [5.277, 7.773, 5.594], [3.845, 8.242, 6.162], [9.301, 0.424, 6.561], [4.883, 8.262, 10.149], [4.896, 7.31, 8.873], [1.675, 0.043, 8.748], [8.517, 4.153, 8.25], [9.757, 8.275, 7.294], [2.667, 0.768, 7.711], [8.431, 9.849, 10.262], [7.07, 2.088, 10.981], [5.77, 2.206, 11.898], [6.628, 7.547, 6.448], [4.471, 5.79, 9.474], [2.902, 0.36, 11.745], [4.043, 2.956, 9.844], [7.51, 7.594, 11.944], [4.367, 3.67, 6.165], [4.675, 8.497, 11.75], [7.694, 0.601, 11.018], [10.146, 4.877, 11.156], [8.54, 4.775, 11.092], [1.316, 0.343, 17.485], [2.022, 5.938, 5.997], [6.277, 7.185, 8.015], [7.744, 8.382, 10.548], [3.202, 4.806, 6.031], [3.911, 0.792, 6.7], [8.727, 9.536, 7.212], [6.551, 2.357, 9.457], [3.847, 7.892, 7.766], [10.494, 7.419, 15.75], [3.892, 2.138, 5.742], [4.679, 3.568, 7.754], [0.535, 7.675, 8.1], [0.061, 2.708, 6.291], [8.086, 3.265, 11.489], [7.195, 4.681, 5.793], [7.486, 8.92, 6.38], [1.434, 8.998, 8.344], [0.747, 5.16, 5.28], [10.071, 1.708, 19.204], [3.81, 9.864, 5.92], [0.189, 6.924, 9.508], [9.927, 9.742, 10.847], [3.528, 7.654, 12.478], [3.166, 1.878, 12.261], [7.202, 4.192, 7.331], [10.064, 4.243, 5.942], [1.16, 6.818, 11.918], [3.657, 4.556, 10.208], [5.148, 2.332, 8.683], [7.341, 6.294, 5.732], [0.371, 0.977, 8.547], [4.426, 2.89, 12.45], [2.321, 0.216, 10.225], [2.702, 7.331, 5.408], [9.688, 4.899, 7.393], [8.979, 2.593, 8.367], [5.714, 4.137, 5.315], [2.076, 4.981, 10.129], [4.002, 4.404, 11.843], [8.133, 4.968, 9.551], [9.943, 1.676, 7.415], [4.328, 10.073, 11.854], [5.21, 1.019, 7.696], [6.047, 8.03, 12.476], [10.07, 0.752, 22.878], [2.836, 4.187, 15.5], [7.034, 0.392, 14.669], [1.321, 3.145, 20.862], [3.074, 4.562, 21.343], [1.321, 1.899, 22.449], [8.327, 7.144, 22.453], [4.6, 7.326, 16.487], [6.573, 4.563, 21.342], [7.737, 9.055, 14.903], [10.111, 9.353, 19.208], [8.22, 8.801, 18.651], [8.866, 7.381, 15.649], [10.14, 0.439, 16.268], [6.695, 4.204, 19.229], [8.332, 8.393, 20.87], [9.743, 9.906, 14.609], [1.323, 5.672, 21.062], [10.074, 9.808, 21.356], [1.325, 8.394, 20.869], [1.55, 1.646, 19.04], [6.49, 9.606, 19.219], [10.077, 8.44, 22.832], [3.072, 8.442, 22.826], [8.322, 1.897, 22.448], [3.071, 3.195, 22.818], [3.266, 4.406, 19.213], [8.394, 2.684, 18.77], [10.072, 3.193, 22.823], [4.822, 0.424, 21.059], [1.645, 6.832, 18.587], [6.541, 1.675, 18.495], [4.962, 0.23, 16.624], [2.733, 6.959, 15.858], [6.683, 1.254, 16.391], [8.579, 5.629, 16.954], [4.824, 5.676, 21.054], [0.404, 8.645, 16.737], [6.57, 3.194, 22.813], [1.563, 3.007, 17.565], [3.071, 9.81, 21.352], [4.981, 3.44, 18.623], [3.077, 6.0, 22.871], [7.291, 4.719, 15.773], [8.325, 0.42, 21.063], [8.687, 1.889, 16.772], [5.285, 2.844, 16.589], [4.744, 6.155, 14.514], [3.072, 0.754, 22.874], [4.712, 3.105, 14.014], [1.32, 0.422, 21.064], [4.82, 3.15, 20.859], [6.572, 9.811, 21.351], [6.177, 8.159, 15.703], [6.574, 6.0, 22.87], [3.708, 1.76, 18.533], [8.328, 3.145, 20.861], [8.325, 5.673, 21.059], [4.683, 10.366, 18.515], [5.375, 4.479, 15.378], [4.821, 1.9, 22.443], [4.826, 7.146, 22.449], [10.073, 5.998, 22.875], [10.074, 4.56, 21.347], [8.467, 8.24, 13.072], [1.324, 7.145, 22.454], [0.102, 5.909, 16.406], [6.575, 8.442, 22.823], [2.774, 10.157, 19.362], [4.824, 8.398, 20.867], [6.57, 0.753, 22.872], [1.49, 8.762, 18.509], [0.741, 7.461, 14.325], [4.777, 5.404, 17.18], [7.763, 5.981, 11.87], [2.786, 2.041, 15.912], [1.844, 10.212, 12.768], [2.724, 6.214, 13.787], [7.874, 6.982, 18.174], [3.855, 8.586, 17.838], [2.077, 5.178, 17.46], [0.202, 8.927, 12.706], [9.307, 4.377, 18.319], [8.189, 9.862, 16.888]]}, "structure_after_r2SCAN": {"cell_angstrom": [10.5, 10.5, 28.0], "elements": "O O O Si O O Si O O Si Si Si O O Si Si O Si O Si O Si Si Si O O Si O Si O O O Si Si O O Si O O Si O O Si O O O O O O O O O O Si O Si Si O O Si O O O O O O O O Si O O O O O O O Hf Hf Hf Hf Hf Hf O Hf O Hf O O O O Hf O Hf O O O Hf O O Hf O O O O O O Hf Hf O O O O Hf Hf O O O O O O O O O O Hf O O O O O Hf Hf Hf Hf O Hf O Hf O O O O O Hf O O O Ce O Ce O O Ce Ce O O", "tags": "100100001000001110111101111100100010100001000010111100110001100001110101211222212111111212221122221122111111212121212111212221212211222212121221111111111111", "positions_angstrom": [[1.086, 1.51, 15.271], [1.394, 6.51, 7.38], [8.62, 4.161, 5.122], [0.827, 5.913, 10.648], [8.257, 10.079, 8.662], [5.277, 7.773, 5.594], [3.845, 8.242, 6.162], [9.301, 0.424, 6.561], [4.882, 8.259, 10.151], [4.896, 7.31, 8.873], [1.675, 0.043, 8.748], [8.517, 4.153, 8.25], [9.757, 8.275, 7.294], [2.667, 0.768, 7.711], [8.475, 9.862, 10.262], [7.095, 2.096, 10.964], [5.784, 2.151, 11.871], [6.628, 7.547, 6.448], [4.478, 5.79, 9.473], [2.92, 0.367, 11.742], [4.039, 2.945, 9.836], [7.547, 7.621, 11.964], [4.367, 3.67, 6.165], [4.695, 8.49, 11.753], [7.751, 0.626, 11.006], [10.161, 4.873, 11.147], [8.553, 4.792, 11.089], [1.559, 0.281, 17.507], [2.022, 5.938, 5.997], [6.277, 7.185, 8.015], [7.785, 8.405, 10.572], [3.202, 4.806, 6.031], [3.911, 0.792, 6.7], [8.727, 9.536, 7.212], [6.559, 2.375, 9.446], [3.847, 7.892, 7.766], [10.698, 7.359, 15.776], [3.892, 2.138, 5.742], [4.679, 3.568, 7.754], [0.535, 7.675, 8.1], [0.061, 2.708, 6.291], [8.072, 3.294, 11.494], [7.195, 4.681, 5.793], [7.486, 8.92, 6.38], [1.434, 8.998, 8.344], [0.747, 5.16, 5.28], [10.302, 1.646, 19.238], [3.81, 9.864, 5.92], [0.203, 6.917, 9.507], [9.975, 9.742, 10.838], [3.57, 7.626, 12.499], [3.202, 1.883, 12.274], [7.202, 4.192, 7.331], [10.064, 4.243, 5.942], [1.182, 6.82, 11.918], [3.676, 4.549, 10.207], [5.148, 2.332, 8.683], [7.341, 6.294, 5.732], [0.371, 0.977, 8.547], [4.478, 2.88, 12.446], [2.341, 0.221, 10.222], [2.702, 7.331, 5.408], [9.688, 4.899, 7.393], [8.979, 2.593, 8.367], [5.714, 4.137, 5.315], [2.095, 4.975, 10.154], [4.066, 4.389, 11.831], [8.139, 4.976, 9.548], [9.943, 1.676, 7.415], [4.337, 10.065, 11.862], [5.21, 1.019, 7.696], [6.074, 8.037, 12.472], [10.321, 0.665, 22.94], [3.04, 4.099, 15.614], [7.204, 0.33, 14.751], [1.572, 3.058, 20.924], [3.324, 4.476, 21.406], [1.572, 1.813, 22.512], [8.577, 7.058, 22.515], [4.761, 7.257, 16.525], [6.824, 4.477, 21.405], [7.91, 9.003, 14.999], [10.366, 9.31, 19.259], [8.473, 8.718, 18.74], [9.07, 7.305, 15.65], [10.316, 0.335, 16.358], [6.922, 4.122, 19.277], [8.583, 8.307, 20.933], [9.918, 9.836, 14.667], [1.573, 5.586, 21.125], [10.324, 9.722, 21.418], [1.575, 8.308, 20.932], [1.773, 1.531, 19.131], [6.737, 9.523, 19.275], [10.327, 8.354, 22.895], [3.323, 8.356, 22.888], [8.573, 1.811, 22.51], [3.321, 3.108, 22.88], [3.495, 4.343, 19.268], [8.611, 2.626, 18.814], [10.322, 3.107, 22.886], [5.072, 0.338, 21.121], [1.721, 6.751, 18.639], [6.742, 1.619, 18.556], [5.213, 0.113, 16.732], [2.869, 6.916, 15.906], [6.868, 1.22, 16.458], [8.78, 5.565, 16.94], [5.075, 5.59, 21.117], [0.598, 8.575, 16.781], [6.82, 3.107, 22.876], [1.803, 2.922, 17.657], [3.321, 9.724, 21.414], [5.199, 3.354, 18.693], [3.328, 5.913, 22.934], [7.426, 4.665, 15.808], [8.575, 0.334, 21.126], [8.874, 1.799, 16.842], [5.449, 2.771, 16.623], [4.854, 6.108, 14.569], [3.322, 0.668, 22.936], [4.817, 3.124, 13.996], [1.571, 0.336, 21.127], [5.07, 3.064, 20.922], [6.822, 9.725, 21.414], [6.347, 8.082, 15.763], [6.824, 5.914, 22.933], [3.935, 1.671, 18.604], [8.579, 3.058, 20.924], [8.575, 5.587, 21.122], [4.913, 10.278, 18.605], [5.501, 4.41, 15.425], [5.071, 1.813, 22.506], [5.076, 7.06, 22.512], [10.324, 5.912, 22.938], [10.324, 4.473, 21.41], [8.514, 8.246, 13.102], [1.575, 7.059, 22.516], [0.324, 5.831, 16.384], [6.826, 8.356, 22.886], [2.995, 10.074, 19.427], [5.074, 8.312, 20.93], [6.82, 0.667, 22.934], [1.73, 8.682, 18.537], [0.925, 7.453, 14.341], [4.94, 5.364, 17.227], [7.804, 6.011, 11.871], [2.9, 1.96, 15.997], [1.865, 10.214, 12.761], [2.827, 6.192, 13.85], [8.157, 6.913, 18.208], [4.002, 8.494, 17.887], [2.261, 5.107, 17.549], [0.25, 8.888, 12.705], [9.514, 4.3, 18.286], [8.426, 9.758, 16.96]]}, "run_times": ["melt and quench of 2 cells with the learned potential PET-MAD, 64 runs (156 atoms): 2,606 to 5,207 s each on 4 vCPUs (AMD EPYC, Intel Xeon).", "r²SCAN relaxation, 128 runs (156 atoms): 310 to 4,120 s each on 16 vCPUs (AMD EPYC, Intel Xeon).", "HSE06 single point, 4 runs (156 atoms): 414 to 1,351 s each on 16 vCPUs (AMD EPYC)."]}